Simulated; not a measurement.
{"material": "amorphous Ta₆₇Zn₂₇Si₆ oxide", "family": "optical oxide films and glasses", "design": {"base": "Ta", "second": "Si", "second_percent": 6, "third": "Zn", "third_percent": 27, "fourth": null, "fourth_percent": 0}, "nominal_atomic_percent": {"O": 67.37, "Si": 1.96, "Ta": 21.86, "Zn": 8.81}, "method": "One cell of this glass, which learned potentials quenched from the melt and DFT then relaxed. One cell's values scatter about the glass's. Springs kept the hot anions from pairing. So fast a quench leaves more disorder than a real glass has, and the composition may really crystallise or unmix. VASP then calculated the cells in r²SCAN+rVV10 at one k-point, without spin. A cell counts as relaxed if no force is over 0.15 eV/Å. A learned potential proposes how the ions follow a strain or a field, and directions in which it slides are pinned. That can leave one cell's modulus a fifth too high. The moduli are Voigt's averages, an upper bound. Neighbours are counted within 1.32 times the cation's usual distance to its three nearest anions, and their means are over the cations. The mean bond length averages each kind of bond's median. The formation energy is from the elements' crystals and molecules, whose runs had their own cutoff and k-meshes, with no correction. The electrons' responses are plain r²SCAN's. The spectrum is of independent electrons on a finer mesh, with the empty bands raised by HSE06's shift. Tauc's line is fitted where α is 30,000 to 200,000 per cm, and no gap is given where it ends well below the cells' lowest transitions. The index is at 633 nm, from ε∞ in a finite field, with that spectrum's dispersion.", "check_against_measurements": {"summary": "Against measurements on dense films and bulk glasses of oxides and oxynitrides, this method's mean error, and its root-mean-square error in a change, were: density 1% low and 5% (45 cases); Young's modulus 18% low and 21% (29 cases); index 1% high and 3% (34 cases); dielectric constant κ 3% low and 37% (76 cases); Tauc gap 13% low and 23% (31 cases, and 1 with no value). Over amorphous materials of all sorts, they were 1% high and 2% for 50 bond lengths, and 1% high and 13% for 53 coordination numbers. No formation energy or thermal conductivity was compared.", "properties": {"density": {"bar": "met", "least_change_taken_as_resolved": "12%"}, "Young's modulus": {"bar": "missed, with an error in a change of 21% (23% among films), against a bar of 11% and 64% for predicting no change", "least_change_taken_as_resolved": "26%"}, "refractive index": {"bar": "missed, with an error in a change of 4.1% among films, against a bar of 3.5% and 19% for predicting no change", "least_change_taken_as_resolved": "7%"}, "dielectric constant κ": {"bar": "missed, with an error in a change of 37% (45% among films), against a bar of 15% and 90% for predicting no change", "least_change_taken_as_resolved": "57%"}, "Tauc gap": {"bar": "missed, with an error in a change of 23%, against a bar of 9% and 39% for predicting no change", "least_change_taken_as_resolved": "26%"}, "mean bond length": {"bar": "missed, with an error in a change of 2.7% among films, against a bar of 2% and 22% for predicting no change", "least_change_taken_as_resolved": "4%"}, "mean coordination number": {"bar": "missed, with an error in a change of 13% (15% among films), against a bar of 10% and 69% for predicting no change", "least_change_taken_as_resolved": "17%"}}}, "atoms_in_the_cell": {"O": 68, "Si": 2, "Ta": 22, "Zn": 9}, "density_g_per_cm3": 6.727, "youngs_modulus_gpa": 68.743, "mean_coordination": 5.182, "mean_bond_length_angstrom": 1.962, "formation_energy_ev_per_atom": -2.74, "static_dielectric_constant": 13.905, "refractive_index": 1.997, "tauc_gap_ev": 4.877, "bulk_modulus_gpa": 56.861, "shear_modulus_gpa": 26.47, "electronic_dielectric_constant": 3.842, "hse06_gap_between_levels_at_gamma_ev": 4.615, "failures": [], "structure_from_the_learned_potential": {"cubic_cell_side_angstrom": 11.243, "positions_angstrom": {"O": [[4.93, 3.719, 1.393], [5.789, 7.355, 3.702], [7.861, 5.575, 5.321], [6.052, 8.936, 6.62], [11.079, 0.921, 8.805], [1.107, 6.422, 8.006], [6.605, 4.684, 3.212], [1.544, 11.073, 0.973], [1.952, 5.863, 5.636], [3.509, 4.163, 7.491], [7.427, 3.583, 8.447], [11.157, 7.34, 10.149], [6.206, 9.524, 1.762], [4.855, 2.119, 8.391], [6.744, 0.348, 5.662], [1.975, 8.572, 9.28], [2.121, 10.229, 7.036], [9.439, 7.719, 0.908], [2.137, 1.672, 7.557], [5.083, 8.993, 9.292], [0.428, 1.189, 5.406], [0.937, 6.217, 3.312], [5.565, 5.835, 7.507], [7.117, 6.616, 1.519], [9.318, 6.142, 3.005], [10.672, 3.727, 9.518], [3.622, 10.037, 1.709], [10.693, 7.026, 5.67], [7.716, 9.044, 10.841], [2.967, 10.914, 9.77], [1.19, 9.585, 4.631], [7.819, 7.524, 7.636], [8.931, 2.216, 5.461], [2.864, 3.157, 5.1], [9.664, 5.468, 7.362], [0.487, 5.849, 1.052], [0.663, 3.712, 7.292], [8.193, 7.958, 4.616], [6.406, 6.896, 9.834], [3.734, 0.695, 5.591], [10.45, 10.123, 10.779], [2.173, 0.222, 3.465], [10.121, 1.606, 0.147], [8.866, 5.815, 10.336], [7.408, 3.107, 1.196], [11.121, 9.613, 2.217], [5.599, 3.138, 6.266], [9.385, 3.53, 3.191], [8.141, 0.465, 1.344], [2.153, 3.161, 9.976], [10.195, 1.268, 2.906], [10.03, 4.038, 0.963], [3.854, 7.793, 7.495], [4.687, 10.879, 7.658], [11.118, 4.307, 4.943], [7.56, 0.294, 9.848], [6.206, 2.134, 3.323], [2.857, 5.314, 0.347], [10.989, 8.801, 7.906], [3.256, 5.289, 3.034], [3.329, 1.922, 0.575], [1.577, 8.261, 1.027], [4.122, 7.345, 1.401], [2.708, 8.133, 3.253], [0.9, 3.558, 2.908], [4.95, 4.219, 9.866], [4.638, 9.761, 4.244], [5.291, 0.1, 11.125]], "Si": [[0.646, 7.8, 8.773], [6.215, 3.366, 2.331]], "Ta": [[7.407, 6.351, 3.495], [10.935, 8.598, 0.437], [3.671, 2.408, 6.77], [4.839, 8.618, 2.672], [5.71, 3.97, 8.042], [3.735, 3.742, 11.164], [9.096, 2.372, 1.545], [7.773, 7.124, 11.125], [2.024, 4.499, 4.146], [1.902, 0.023, 5.341], [3.335, 0.117, 0.292], [5.358, 10.497, 5.847], [3.453, 9.501, 8.456], [0.805, 2.619, 8.836], [1.773, 9.78, 2.612], [7.03, 10.634, 0.345], [0.128, 5.386, 6.626], [8.751, 7.008, 6.082], [5.916, 7.632, 8.103], [2.385, 6.583, 1.749], [10.701, 5.004, 2.522], [10.395, 2.401, 4.486]], "Zn": [[10.757, 5.29, 10.728], [1.112, 7.637, 4.743], [9.481, 0.459, 9.915], [0.42, 10.525, 8.113], [10.918, 0.223, 1.295], [6.929, 2.202, 5.082], [5.857, 0.598, 9.0], [8.947, 4.504, 8.91], [3.183, 6.025, 7.222]]}}, "structure_relaxed_by_dft": {"cubic_cell_side_angstrom": 11.215, "positions_angstrom": {"O": [[4.939, 3.785, 1.357], [5.739, 7.317, 3.745], [7.846, 5.614, 5.376], [5.994, 8.878, 6.583], [11.028, 0.882, 8.731], [1.13, 6.397, 7.983], [6.611, 4.654, 3.258], [1.536, 11.058, 0.995], [1.964, 5.823, 5.615], [3.506, 4.145, 7.462], [7.437, 3.556, 8.433], [11.113, 7.295, 10.106], [6.2, 9.492, 1.778], [4.848, 2.115, 8.37], [6.743, 0.323, 5.623], [1.874, 8.643, 9.24], [2.13, 10.184, 7.017], [9.404, 7.696, 0.925], [2.121, 1.614, 7.461], [5.107, 9.026, 9.271], [0.376, 1.187, 5.392], [0.95, 6.196, 3.304], [5.561, 5.829, 7.472], [7.082, 6.604, 1.566], [9.289, 6.134, 3.031], [10.683, 3.712, 9.474], [3.614, 10.016, 1.734], [10.69, 6.996, 5.625], [7.677, 9.001, 10.799], [2.978, 10.904, 9.781], [1.218, 9.58, 4.639], [7.819, 7.578, 7.675], [8.853, 2.234, 5.442], [2.872, 3.107, 5.068], [9.663, 5.505, 7.361], [0.451, 5.921, 1.05], [0.661, 3.666, 7.234], [8.172, 7.975, 4.625], [6.357, 6.853, 9.845], [3.753, 0.69, 5.56], [10.445, 10.066, 10.743], [2.161, 0.256, 3.475], [10.127, 1.598, 0.115], [8.836, 5.783, 10.324], [7.402, 3.129, 1.19], [11.095, 9.575, 2.226], [5.601, 3.114, 6.238], [9.359, 3.531, 3.165], [8.135, 0.478, 1.325], [2.193, 3.081, 9.897], [10.16, 1.269, 2.892], [10.038, 4.036, 0.949], [3.825, 7.765, 7.58], [4.657, 10.863, 7.632], [11.089, 4.293, 4.912], [7.544, 0.277, 9.821], [6.118, 2.116, 3.267], [2.796, 5.293, 0.317], [10.882, 8.711, 7.823], [3.265, 5.267, 3.0], [3.327, 1.953, 0.648], [1.606, 8.266, 1.025], [4.113, 7.338, 1.373], [2.7, 8.089, 3.258], [0.898, 3.549, 2.879], [4.936, 4.22, 9.811], [4.571, 9.718, 4.245], [5.28, 0.109, 11.127]], "Si": [[0.606, 7.769, 8.726], [6.198, 3.385, 2.312]], "Ta": [[7.386, 6.35, 3.535], [10.922, 8.542, 0.442], [3.694, 2.399, 6.748], [4.822, 8.576, 2.673], [5.729, 3.969, 8.012], [3.72, 3.739, 11.117], [9.091, 2.369, 1.517], [7.746, 7.085, 11.13], [2.041, 4.465, 4.118], [1.902, 0.073, 5.357], [3.335, 0.146, 0.341], [5.333, 10.463, 5.821], [3.431, 9.508, 8.459], [0.81, 2.563, 8.777], [1.771, 9.77, 2.634], [7.01, 10.597, 0.351], [0.148, 5.364, 6.601], [8.761, 7.058, 6.113], [5.907, 7.628, 8.122], [2.371, 6.567, 1.734], [10.672, 5.003, 2.527], [10.342, 2.398, 4.484]], "Zn": [[10.764, 5.269, 10.685], [1.142, 7.63, 4.736], [9.458, 0.438, 9.871], [0.388, 10.432, 8.07], [10.878, 0.211, 1.294], [6.886, 2.184, 5.01], [5.855, 0.59, 8.974], [8.951, 4.493, 8.884], [3.2, 6.011, 7.205]]}}, "run_times": ["melt and quench on the learned potential PET-MAD-S 1.6 (with VASP's single points, to correct its pressure), 6 runs (99 to 101 atoms): 7,165 to 11,946 s each on 4 vCPUs (AMD EPYC).", "r²SCAN+rVV10 relaxation in VASP, 6 runs (99 to 101 atoms): 848 to 3,484 s each on 16 vCPUs (AMD EPYC, Intel Xeon).", "r²SCAN response to a field in VASP, 4 runs (101 atoms): 1,487 to 3,888 s each on 16 vCPUs (AMD EPYC, Intel Xeon).", "r²SCAN+rVV10 force constants in VASP, 4 runs (101 atoms): 1,377 to 2,824 s each on 16 vCPUs (AMD EPYC, Intel Xeon).", "r²SCAN+rVV10 elastic constants in VASP, 6 runs (99 to 101 atoms): 2,060 to 3,303 s each on 16 vCPUs (AMD EPYC, Intel Xeon).", "HSE06 levels in VASP, 4 runs (101 atoms): 309 to 729 s each on 16 vCPUs (AMD EPYC, Intel Xeon).", "r²SCAN optical spectrum in VASP, 4 runs (101 atoms): 667 to 1,060 s each on 16 vCPUs (AMD EPYC, Intel Xeon)."]}